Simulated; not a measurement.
{"formula": "InGeS3", "space_group": "P-31m", "property": "Bader charges", "method": {"name": "r²SCAN+rVV10, with Bader's analysis of the density", "program": "our DFT code", "known_error": "In our tests on over 100 crystals, our DFT code's and VASP's mean charges of an element differed by 0.01 e in the median, and by about 0.3 e at most, in perchlorates, where our DFT code's match a calculation with all the electrons."}, "notes": ["A Bader charge is not an oxidation state: in a salt it's usually smaller, and in an alloy it also counts how the atoms share the space.", "Our own script averages the atoms' charges, and gives any maximum of the density on a bond between two like atoms of a non-metal or metalloid to those atoms.", "The remaining notes are on the crystal's structure and ground state.", "The gap in r²SCAN+rVV10 is typically 20 to 30% too narrow, by our tests."], "values": {"mean_charges_e": {"In": 1.38, "Ge": 1.05, "S": -0.81}, "mean_basin_volumes_Å3": {"In": 15.5, "Ge": 14.1, "S": 27.6}}, "structure": {"cell": {"a": 6.298, "c": 6.548}, "sites": [["In", "2c", "1/3", "2/3", 0], ["Ge", "2e", 0, 0, 0.1782], ["S", "6k", 0.3433, 0, 0.2581]], "relaxed_in": "r²SCAN+rVV10", "starting_structure": "a calculated one from the Alexandria database"}, "ground_state": {"method": "r²SCAN+rVV10", "program": "our DFT code", "energy_above_hull_meV_per_atom": 0, "magnetic_order": "none"}, "run_times": {"this_property": ["Our DFT code, r²SCAN+rVV10 single point with Bader charges (10 atoms, 192 k-points): 9 s on 4 vCPUs (AMD EPYC)."]}}